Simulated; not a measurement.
{"formula": "Pb3Bi(PO4)3", "space_group": "Cc", "property": "relaxed structure and ground state", "method": {"name": "PBE0", "program": "dft", "in_general": "The crystal is relaxed with density functional theory in a plane-wave PAW code, using PBE0, a hybrid functional with a quarter of exact exchange, with spin. DFT starts from a learned potential's guess (PET-MAD or PET-OMat) where that lies near the starting structure, and from the starting structure too where the guess goes far. A few collinear magnetic orders are tried wherever a moment survives, and the relaxation keeps the starting symmetry unless such an order lowers it. All this is at 0 K, for perfectly ordered crystals, without zero-point energy, spin–orbit coupling, a Hubbard U or long-range dispersion forces. Here r²SCAN relaxes each crystal first and searches its magnetic orders. PBE0 then relaxes it again on a coarser k-mesh, and its energy is corrected to the usual mesh by the change that r²SCAN shows between the two. In HSE06, where we tested it, that leaves an error of about 2 meV per atom in an insulator, and up to 20 in a metal. Where both functionals give a crystal no moments and a gap of over 0.15 eV, and r²SCAN shows that the coarser mesh displaces its structure, that is corrected in the same way.", "caveats": ["Spin–orbit coupling, which is left out, may narrow this gap. In our tests on 266 insulators with bismuth, pooled over methods from PBE and r²SCAN to hybrids and G₀W₀, it took 0.45 eV off the gap in the median, and up to 1.7.", "The real crystal is cubic, with Pb and Bi mixed on one site. This is an ordered model of it."]}, "values": {"volume_Å3_per_atom": 15.14, "density_g_per_cm3": 6.44, "formation_energy_eV_per_atom": -1.974, "band_gap_eV": 5.81, "least_direct_gap_eV": 5.88, "magnetic_order": "none"}, "structure": {"cell": {"a": 10.492, "b": 14.808, "c": 9.069, "beta": 125.27}, "sites": [["Pb", "4a", 0, 0.0044, 0], ["Pb", "4a", 0.0845, 0.4255, 0.8528], ["Pb", "4a", 0.1014, 0.2524, 0.1911], ["Bi", "4a", 0.3356, 0.1651, 0.8482], ["P", "4a", 0.2503, 0.3702, 0.6003], ["P", "4a", 0.3145, 0.0616, 0.4762], ["P", "4a", 0.446, 0.3098, 0.2178], ["O", "4a", 0.0453, 0.1261, 0.6872], ["O", "4a", 0.0801, 0.3451, 0.4417], ["O", "4a", 0.1589, 0.0767, 0.2945], ["O", "4a", 0.2553, 0.4047, 0.7626], ["O", "4a", 0.2716, 0.3335, 0.0934], ["O", "4a", 0.2912, 0.0727, 0.6296], ["O", "4a", 0.3042, 0.4444, 0.5301], ["O", "4a", 0.3505, 0.2841, 0.6527], ["O", "4a", 0.3729, 0.0369, -0.0075], ["O", "4a", 0.4398, 0.1261, 0.5032], ["O", "4a", 0.4686, 0.2123, 0.1755], ["O", "4a", 0.5008, 0.3192, 0.4149]], "relaxed_in": "PBE0", "starting_structure": "a calculated one from the Materials Project", "before_relaxation": {"space_group": "Cc", "cell": {"a": 10.587, "b": 14.959, "c": 9.133, "beta": 125.32}, "sites": [["Pb", "4a", 0, 0.0028, 0], ["Pb", "4a", 0.0849, 0.427, 0.8633], ["Pb", "4a", 0.1113, 0.2498, 0.2033], ["Bi", "4a", 0.339, 0.1659, 0.8565], ["P", "4a", 0.2539, 0.3718, 0.611], ["P", "4a", 0.3186, 0.0629, 0.4808], ["P", "4a", 0.4476, 0.31, 0.2259], ["O", "4a", 0.0512, 0.1249, 0.7032], ["O", "4a", 0.0855, 0.3457, 0.4472], ["O", "4a", 0.168, 0.0782, 0.293], ["O", "4a", 0.2547, 0.4061, 0.771], ["O", "4a", 0.2728, 0.3321, 0.095], ["O", "4a", 0.2838, 0.076, 0.6251], ["O", "4a", 0.3099, 0.4476, 0.5456], ["O", "4a", 0.3568, 0.2863, 0.668], ["O", "4a", 0.3775, 0.0361, 0.0036], ["O", "4a", 0.448, 0.1262, 0.515], ["O", "4a", 0.4724, 0.2127, 0.1838], ["O", "4a", 0.4931, 0.3193, 0.42]]}}, "notes_on_the_results": {"notes": ["Relaxed Pb₃Bi(PO₄)₃: space group Cc, 38 atoms in the primitive cell, 15.14 Å³ per atom, 6.44 g/cm³", "Neighbours: Pb1, Pb2 and Pb3 have 6 O at 2.34 to 2.80 Å [more O from 3.36 Å]. Bi has 6 O (3 at 2.19 to 2.23 and 3 at 2.54 to 2.57 Å). P1, P2 and P3 have 4 O at 1.52 to 1.56 Å. O1, O8 and O11 have 1 P at 1.54 to 1.55 Å, 1 Pb at 2.43 to 2.51 Å and 1 Bi at 2.54 to 2.57 Å. O2, O6 and O9 have 1 P at 1.55 to 1.56 Å, 1 Bi at 2.19 to 2.23 Å (P–O–Bi 143 to 147°) and 1 Pb at 2.75 to 2.80 Å. O3 and O4 have 1 P at 1.52 to 1.53 Å and 2 Pb at 2.38 to 2.71 Å. O5, O7, O10 and O12 have 1 P at 1.53 to 1.54 Å and 2 Pb (1 at 2.34 to 2.38 and 1 at 2.67 to 2.73 Å). The shortest Pb–Pb distance is 3.92 Å and Pb–Bi 3.97 Å.", "Formation energy: −1.974 eV per atom, from fcc Pb (space group Fm-3m), rhombohedral Bi (space group R-3m), black P (space group Cmce; measured enthalpies usually start from red P or else from white P, which lies higher) and O₂ molecules.", "Magnetism: no moments.", "r²SCAN had relaxed the crystal to 14.87 Å³ per atom.", "Band gap (PBE0): 5.81 eV, indirect, from the zone-boundary point k = (1, 0, −0.5) to a point near k = (0.05, 0.49, 0.22). The least direct gap is 5.88 eV, at a point near k = (0.93, 0, −0.54). Spin–orbit coupling, which is left out, may narrow this gap. In our tests on 266 insulators with bismuth, pooled over methods from PBE and r²SCAN to hybrids and G₀W₀, it took 0.45 eV off the gap in the median, and up to 1.7. On this structure r²SCAN's gap is 4.29 eV, and its least direct gap is 4.35 eV. Here k is in the reciprocal axes of the conventional cell."]}, "run_times": {"this_calculation": ["The learned potential PET-MAD, first guess at the structure, which DFT may not use (38 atoms): 12 s on 4 vCPUs (Intel Xeon).", "r²SCAN single point, 3 runs (38 atoms): from 20 s to 45 s (both of those: 4×4×4 k-mesh) on 16 vCPUs, summing to 95 s.", "r²SCAN single point (38 atoms, 8 k-points): 12 s on 4 vCPUs (AMD EPYC).", "r²SCAN relaxation (38 atoms, 3×3×3 k-mesh, 5 steps): 31 s on 16 vCPUs (AMD EPYC).", "PBE0 relaxation (38 atoms, 8 k-points, 7 steps): 3.0 min on 16 vCPUs (Intel Xeon).", "r²SCAN single point with band energies, 3 runs (38 atoms, 3×3×3 k-mesh): from 29 s (bands at 53 k-points) to 60 s (bands at 63 k-points) on 16 vCPUs (AMD EPYC), summing to 2.0 min.", "PBE0 single point with band energies (38 atoms, 2×2×2 k-mesh, bands at 3 k-points): 1.9 min on 16 vCPUs (Intel Xeon).", "Together these used 2.4 vCPU-hours."]}}